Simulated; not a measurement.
{"step": "CH3CHCHCCH* → CH3CCHCCH* + H*", "face": "Mo(321)", "about": "Part of a network of reactions for the thermal atomic layer deposition of Mo on itself. The slab was cut from the crystal at rev-vdW-DF2's lattice (a = 3.149 Å), and is 8.2 Å thick, with its lowest 45% of atoms held. It has narrow (110) terraces, between close-packed steps. In rev-vdW-DF2's tests of this slab with Cl, CO and an adatom, a finer k-mesh than the energies' moved an energy of adsorption by up to 0.02 eV (0.9%), a wider cell (where the site was the same) by 0.010 eV (0.5%), and more held layers by 0.007 eV (0.4%), where the percentages are of those energies' mean size.", "method": "Plane-wave PAW DFT in our DFT code. rev-vdW-DF2 made the structures and vibrations, from starts that learned potentials proposed, and r²SCAN+rVV10, optB88-vdW and RPBE are single points on those structures. optB88-vdW is close kin to rev-vdW-DF2, so their agreement shows little, and RPBE has no dispersion, so it binds large fragments too weakly. A star marks what is adsorbed. Each fragment is alone in its cell on a clean face, where a film that grows is crowded and rough. Energies are electronic, with no zero-point energy unless they say so. The slab is Mo66, with its lowest 30 atoms held, in a cell of 1.11 nm² by 25 Å, with a dipole correction. Its k-mesh is 2×2 shifted for structures and 3×3 for energies, which are extrapolated from a Gaussian smearing of 0.2 eV. Each energy had a search for lower electronic states. rev-vdW-DF2's also tested for a magnet, and the other methods have spin only where it found one. Wavenumbers are with the slab held still, so by the reduced mass the stretch of a bond to one of its atoms is too low, by up to about half where that atom is much the lighter. Reactants and products are each at their lowest found, and apart, from runs that aren't among those timed here. Free molecules and solids were relaxed in rev-vdW-DF2 too, in cells and meshes of their own, and each method has one cutoff for them and the slab. Atoms count as bonded within 1.22 times the sum of their covalent radii plus 0.1 Å, and hollows of different stacking aren't told apart.", "search": "The learned potential PET-MAD began 18 scans and 40 guesses with the bonds half made, and refined the lowest, which it also tried at 24 other places. Another learned potential climbed from 32 copies of the lowest tops. DFT tried 2 of the lowest paths, and a lower one may exist. Moves between sites and conformers are taken to be faster than the step. One calculator jumped between all these structures, which is the likely cause of any warning on its trajectory's energy.", "known_errors": ["Against 15 barriers of small molecules on Ru, Rh, Ir and NiAl, derived from measurements (three are those of functionals that match molecular beams, one of them RPBE), the mean absolute error was 0.41 eV (46% of the mean size) in rev-vdW-DF2, 0.50 (55%) in r²SCAN+rVV10, 0.35 (39%) in optB88-vdW and 0.16 (18%) in RPBE. On average rev-vdW-DF2 put the 7 from the gas 0.56 eV (77%) too low, the 5 splittings on the surface 0.29 eV (31%) too low and the 3 recombinations 0.28 eV (22%) too high. In rev-vdW-DF2, 29 differences between them of over 0.2 eV (0.87 on average) were 58% off, and 86% had the right sign. So rev-vdW-DF2 missed our pass mark (0.2 eV and 25%, with differences under 50% off and 85% right in sign). RPBE met it. Trends between faces are barely tested. No measured case had a halogen, a precursor or a large ligand, or was on Mo or a silicide.", "A random 162 steps were searched again on PET-MAD alone, about three times as hard and from another seed. In rev-vdW-DF2 its top was over 0.1 eV lower (about 14% of a typical barrier) in 24, and that much higher in 11. Only 10 of the lower ones were converged saddles that lead to the products, and those were at most 0.5 eV lower.", "As a test of the program alone, VASP made r²SCAN+rVV10 single points on the same structures for 1099 steps of smaller fragments without spin. Its barriers differed from our DFT code's by a mean 0.004 eV (0.6% of their mean size), and by at most 0.03."], "outcome": "The top is a saddle that was converged on DFT's forces, with a negative curvature along its mode. DFT relaxations from its two sides gave the structures before and after it. Those could stop at 0.05 eV/Å, so either may be a shelf and no true minimum.", "top_above_the_reactants_eV": {"rev-vdW-DF2": 0.41, "r²SCAN+rVV10": 0.47, "optB88-vdW": 0.45, "RPBE": 0.51, "range": "0.10 eV, 22% of their mean size (0.06 eV without RPBE)"}, "top_above_the_free_molecule_eV": {"rev-vdW-DF2": -4.21, "r²SCAN+rVV10": -4.6, "optB88-vdW": -3.89, "RPBE": -2.53, "range": "2.07 eV, 54% of their mean size (0.71 eV without RPBE)", "signs": "agree"}, "reaction_energy_eV": {"rev-vdW-DF2": -0.64, "r²SCAN+rVV10": -0.67, "optB88-vdW": -0.68, "RPBE": -0.76, "range": "0.12 eV, 17% of their mean size (0.04 eV without RPBE)", "signs": "agree"}, "rates": {"about": "By transition-state theory, at kT/h over the highest in free energy of the top and the two sides, with no tunnelling, diffusion or count of equivalent paths. Where two fragments meet, a constant is per site, and is to be multiplied by both coverages. The adsorbate's atoms vibrate harmonically on a rigid slab, with imaginary modes and those under 50 cm⁻¹ raised to that, which understates the entropy of what is loosely bound.", "°C": [200, 300, 400], "forward": {"rev-vdW-DF2_zero_point_change_to_the_top_eV": -0.14, "rev-vdW-DF2_prefactor_over_the_top_at_300_°C_per_s": "1.3e+13", "log10_rate_constant_per_s": {"rev-vdW-DF2": [10.2, 10.8, 11.2], "r²SCAN+rVV10": [9.6, 10.3, 10.8], "optB88-vdW": [9.8, 10.4, 10.9], "RPBE": [9.2, 9.9, 10.5], "range": [1.0, 0.9, 0.7], "range_without_RPBE": [0.6, 0.5, 0.4]}}, "backward": {"rev-vdW-DF2_zero_point_change_to_the_top_eV": -0.03, "rev-vdW-DF2_prefactor_over_the_top_at_300_°C_per_s": "4.3e+12", "log10_rate_constant_per_s": {"rev-vdW-DF2": [1.9, 3.8, 5.1], "r²SCAN+rVV10": [0.9, 2.9, 4.4], "optB88-vdW": [1.0, 3.0, 4.5], "RPBE": [-0.5, 1.8, 3.4], "range": [2.4, 2.0, 1.7], "range_without_RPBE": [1.0, 0.9, 0.7]}}, "from_the_gas": {"about": "Of an ideal gas that is trapped at every collision, and then either leaves or takes this step, on 15 sites a nm².", "collisions_per_site_and_s_at_10_Pa": [9900.0, 9000.0, 8300.0], "log10_chance_per_collision": {"rev-vdW-DF2": [0.0, 0.0, 0.0], "r²SCAN+rVV10": [0.0, 0.0, 0.0], "optB88-vdW": [0.0, 0.0, 0.0], "RPBE": [0.0, 0.0, 0.0], "range": [0.0, 0.0, 0.0], "range_without_RPBE": [0.0, 0.0, 0.0]}}}, "in_rev-vdW-DF2": {"apart": {"CH3CHCHCCH*": "C to 3 Mo; C to 4 Mo; C to 1 Mo (×2); C to 2 Mo; H to 1 Mo", "CH3CCHCCH*": "C to 3 Mo; C to 4 Mo; C to 1 Mo; C to 2 Mo", "H*": "H to 2 Mo"}, "along_the_path": {"before": {"eV_against_the_top_on_the_structures_mesh": -0.35, "parting_C6–H7_Å": 1.15, "bonded": "C to 3 Mo; C to 4 Mo; C to 1 Mo; C to 2 Mo; H to 1 Mo"}, "top": {"eV_against_the_top_on_the_structures_mesh": 0.0, "parting_C6–H7_Å": 1.56, "bonded": "C to 3 Mo; C to 4 Mo; C to 1 Mo; C to 2 Mo; H to 1 Mo"}, "after": {"eV_against_the_top_on_the_structures_mesh": -0.69, "parting_C6–H7_Å": 3.0, "bonded": "C to 3 Mo; C to 4 Mo; C to 1 Mo; C to 2 Mo; H to 3 Mo"}}, "at_the_top": {"bonds_to_the_slab_Å": {"C1–Mo(s)": [2.18, 2.21, 2.29], "C3–Mo(s)": [2.25, 2.31, 2.4, 2.44], "C4–Mo(s)": [2.31], "C6–Mo(s)": [2.19, 2.4], "H7–Mo(s)": [1.85]}, "own_bonds_Å": {"C1–C3": 1.47, "C3–C4": 1.45, "C4–C6": 1.42, "C6–C8": 1.52}, "bader_charge_e": -1.84, "bader_charges_e": {"C1": -0.69, "C3": -0.55, "C4": -0.15, "C6": -0.37, "C8": 0.02}, "work_function_eV": {"clean": 4.45, "with_it": 4.04}, "d_band_centre_of_the_bonded_atoms_when_clean_eV": -0.2, "largest_move_of_a_slab_atom_Å": 0.14, "wavenumbers_cm-1": "1030i 102 144 198 250 281 324 360 415 433 484 530 580 651 717 800 919 944 986 1028 1067 1167 1213 1336 1363 1371 1414 1487 2746 2897 2927 2974 2986", "structure_Å": "C1 0.00 0.00 0.80; H2 -0.12 0.52 1.76; C3 1.40 -0.25 0.42; C4 2.45 0.12 1.34; H5 2.15 0.61 2.28; C6 3.83 -0.14 1.15; H7 3.88 -1.58 0.56; C8 4.72 0.11 2.36; H9 4.15 0.52 3.21; H10 5.57 0.80 2.17; H11 5.19 -0.84 2.68; Mo(s) 0.05 0.69 -1.39; Mo(s) -2.03 -0.10 0.01; Mo(s) 0.04 -2.06 0.00; Mo(s) 2.01 -1.24 -1.50; Mo(s) 2.98 1.24 -0.61; Mo(s) 4.93 -0.68 -0.68"}}, "notes": ["No barrier was sought between the gas and its adsorbed state."], "run_times": ["a search for a fragment's poses with the learned potential PET-MAD (77 atoms): 728 s on 16 vCPUs (Intel Xeon).", "a search for a step's saddles with the learned potential PET-MAD (77 atoms): 317 s on 16 vCPUs (AMD EPYC).", "rev-vdW-DF2 search for a saddle and its ends in our DFT code, with the learned potential PET-MAD choosing the steps (77 atoms): 671 s on 16 vCPUs (AMD EPYC).", "rev-vdW-DF2 relaxation of a slab in our DFT code (66 atoms): 29 s on 16 vCPUs (AMD EPYC).", "rev-vdW-DF2 single point on a slab in our DFT code, with a search for lower electronic states, 3 runs (66 to 77 atoms): 16 to 370 s each on 16 vCPUs (AMD EPYC).", "r²SCAN+rVV10 single point on a slab in our DFT code, with a search for lower electronic states, 2 runs (66 to 77 atoms): 117 to 179 s each on 16 vCPUs (AMD EPYC).", "optB88-vdW single point on a slab in our DFT code, with a search for lower electronic states, 2 runs (66 to 77 atoms): 36 to 209 s each on 16 vCPUs (AMD EPYC, Intel Xeon).", "RPBE single point on a slab in our DFT code, with a search for lower electronic states, 2 runs (66 to 77 atoms): 34 to 118 s each on 16 vCPUs (AMD EPYC, Intel Xeon).", "searches for saddles and their ends with a learned potential, and not DFT (77 atoms): 23 s on one shared H100.", "rev-vdW-DF2 force constants of an adsorbate by finite differences in our DFT code, 2 runs (77 atoms): 564 to 841 s each on 16 vCPUs (AMD EPYC)."]}